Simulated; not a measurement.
{"formula": "BiBO3", "space_group": "P2/c", "property": "lattice thermal conductivity", "of": {"temperature_K": 300}, "method": {"name": "harmonic phonons by finite displacements in r²SCAN", "program": "Our DFT code for the forces and phonopy 4.13 for the interpolation, with our own scripts for the force constants and sums", "known_error": "In our tests of r²SCAN, 11 of 136 crystals with a measured structure had an imaginary mode, and in 7 crystals whose lowest mode was at 20i to 73i cm⁻¹, VASP's lay within 9 cm⁻¹ of it."}, "notes": ["Wavevectors q are in the reciprocal axes of the conventional cell.", "The vibrations are calculated without spin–orbit coupling, which can shift them with such heavy atoms.", "The remaining notes are on the crystal's structure and ground state.", "With spin–orbit coupling a gap in r²SCAN is usually too narrow, so it needn't be nearer the real one than the gap without."], "caution": "Some of these results are doubtful; see the notes after them.", "values": {"conductivity_W_per_m_K": null}, "structure": {"cell": {"a": 4.425, "b": 4.861, "c": 6.262, "beta": 105.62}, "sites": [["Bi", "2e", 0, 0.2221, 0.25], ["B", "2f", 0.5, 0.7148, 0.25], ["O", "2f", 0.5, 0.4352, 0.25], ["O", "4g", 0.2374, 0.1416, 0.6313]], "relaxed_in": "r²SCAN", "starting_structure": "a calculated one from the Alexandria database"}, "ground_state": {"method": "r²SCAN", "program": "our DFT code", "energy_above_hull_meV_per_atom": 24, "magnetic_order": "none"}, "notes_on_the_results": {"notes": ["No conductivity was calculated, since the Boltzmann equation needs every phonon to be real.", "There are imaginary modes at 2 of the 10 wavevectors that were calculated. The lowest calculated mode is 71i cm⁻¹ at q = (0, 1/2, 0). It has 70% of its kinetic energy on O and 29% on Bi. O moves furthest. So the crystal would distort at 0 K, unless zero-point motion prevents it. Heat can make such a structure stable, which harmonic phonons can't show.", "The remaining notes are on the crystal's structure and ground state.", "Another structure of this formula, a measured one (COD 7209481) in space group P2_1/c, lies 24 meV per atom below the crystal.", "Without spin–orbit coupling, a wide gap in r²SCAN of an oxide of Bi is typically within about 10% of the measured edge of absorption."]}, "run_times": {"this_property": ["Our DFT code, r²SCAN single point, 19 runs (10 atoms, 128 k-points): 12 to 22 s each on 4 vCPUs (Intel Xeon), summing to 6.0 min.", "Our DFT code, r²SCAN single point, 87 runs: from 10 s (20 atoms, 64 k-points) to 64 s (40 atoms, 32 k-points) on 16 vCPUs (Intel Xeon), summing to 31 min.", "Our DFT code, r²SCAN DFPT permittivity and Born charges with their ground state (10 atoms, 72 k-points, further k-points of its own for the field's response): 14 s on 16 vCPUs (Intel Xeon).", "phonopy, phonon spectrum and thermal properties from given force constants (10 atoms): 4 s on 4 vCPUs (AMD EPYC).", "phonopy, phonon density of states from given force constants (10 atoms): 3 s on 4 vCPUs (AMD EPYC).", "Together these used 8.7 vCPU-hours."]}}